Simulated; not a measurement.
{"series": "Permittivity and gap: perovskite SrMO₃ with 2 Hf for M in 8 formula units, with its cations in a quasi-random order, stress-free", "what_changes": "M", "about": "These values are gathered from the members' own records, and the series may have further members that aren't given here. A pair of members is compared in the methods that have both. The methods disagree on it if two put it in opposite orders, each by more than any stated margin, and it's otherwise too close to tell if one is within that margin. Signs are counted likewise. A percentage is null where the mean size is within the margin. Agreement between methods doesn't show that they're right.", "quantities": [{"quantity": "1000 over the mean static permittivity", "methods_and_checks": [{"for": ["Ti"], "about": "DFT in VASP at 0 K, in small ordered cells, from structures that the learned potential PET-MAD proposed. Each functional has its own relaxations. A ferroelectric cell's permittivity is that of one frozen domain. So a dopant or strain that makes it more polar can lower it here, and yet raise it at room temperature, by bringing the Curie point nearer. No such permittivity has a check against measurements. Of the checks against measurements that bear on such cells, r²SCAN+rVV10 passed 2 and missed 3, as the members' records say. It missed the check of changes with doping and alloying. A doped cell is one arrangement in one shape of cell, either of which can decide the sign of a change. Undoped SrTiO₃ is slightly ferroelectric here in r²SCAN+rVV10 and PBEsol, but not in the LDA, so a change that undoes this can raise its permittivity. The real crystal isn't polar even when cold, because of its ions' quantum motion, which is left out here."}, {"for": ["Zr"], "about": "DFT in VASP at 0 K, in small ordered cells, from structures that the learned potential PET-MAD proposed. Each functional has its own relaxations. A ferroelectric cell's permittivity is that of one frozen domain. So a dopant or strain that makes it more polar can lower it here, and yet raise it at room temperature, by bringing the Curie point nearer. No such permittivity has a check against measurements. Of the checks against measurements that bear on such cells, r²SCAN+rVV10 passed 2 and missed 1, as the members' records say. It missed the check of changes with doping and alloying. A doped cell is one arrangement in one shape of cell, either of which can decide the sign of a change."}], "members": [{"member": "Ti", "note": "As the cell repeats, its added Hf atoms form endless rows of sites under 4 Å apart. By formal charges, its ions' shifts give a polarisation in µC/cm² of 13.8 in r²SCAN+rVV10, 15.6 in PBEsol and 11.2 in the LDA. Its own record lists a doubt.", "r²SCAN+rVV10": 4.2, "PBEsol": 6.8, "LDA": 3.4}, {"member": "Zr", "note": "As the cell repeats, its added Hf atoms form endless rows of sites under 4 Å apart.", "r²SCAN+rVV10": 30.8, "PBEsol": 28.3, "LDA": 31.7}], "agreement": {"margin": 0.4, "all methods": {"on_each_member's_sign": {"agree": 2, "disagree": 0}, "on_each_pair's_order": {"agree": 1, "disagree": 0}}, "PBEsol against r²SCAN+rVV10": {"on_each_member's_sign": {"agree": 2, "disagree": 0}, "on_each_pair's_order": {"agree": 1, "disagree": 0}, "mean_difference": 0.05, "mean_absolute_difference_as_percent_of_the_mean_size": 14.6, "mean_absolute_difference_in_changes_between_members_as_percent_of_their_mean_size": 19.2}, "LDA against r²SCAN+rVV10": {"on_each_member's_sign": {"agree": 2, "disagree": 0}, "on_each_pair's_order": {"agree": 1, "disagree": 0}, "mean_difference": 0.05, "mean_absolute_difference_as_percent_of_the_mean_size": 4.9, "mean_absolute_difference_in_changes_between_members_as_percent_of_their_mean_size": 6.4}}}, {"quantity": "the permittivity between fields of ±1 MV/cm along the most polarisable axis", "methods_and_checks": [{"for": ["Ti"], "about": "DFT in VASP at 0 K, in small ordered cells, from structures that the learned potential PET-MAD proposed. Each functional has its own relaxations. Of the checks against measurements that bear on such cells, r²SCAN+rVV10 passed none and missed 1, as the members' records say. A doped cell is one arrangement in one shape of cell, either of which can decide the sign of a change."}, {"for": ["Zr"], "about": "DFT in VASP at 0 K, in small ordered cells, from structures that the learned potential PET-MAD proposed. Each functional has its own relaxations. For such cells it has no check against measurements. A doped cell is one arrangement in one shape of cell, either of which can decide the sign of a change."}], "members": [{"member": "Ti", "note": "As the cell repeats, its added Hf atoms form endless rows of sites under 4 Å apart. The field switches it in r²SCAN+rVV10 and PBEsol. Its own record lists a doubt.", "r²SCAN+rVV10": 150.0, "PBEsol": 170.0, "LDA": 147.0}, {"member": "Zr", "note": "As the cell repeats, its added Hf atoms form endless rows of sites under 4 Å apart.", "r²SCAN+rVV10": 33.7, "PBEsol": 37.8, "LDA": 33.6}], "agreement": {"margin": 4.4, "all methods": {"on_each_member's_sign": {"agree": 2, "disagree": 0}, "on_each_pair's_order": {"agree": 1, "disagree": 0}}, "PBEsol against r²SCAN+rVV10": {"on_each_member's_sign": {"agree": 2, "disagree": 0}, "on_each_pair's_order": {"agree": 1, "disagree": 0}, "mean_difference": 12.0, "mean_absolute_difference_as_percent_of_the_mean_size": 13.1, "mean_absolute_difference_in_changes_between_members_as_percent_of_their_mean_size": 13.7}, "LDA against r²SCAN+rVV10": {"on_each_member's_sign": {"agree": 2, "disagree": 0}, "on_each_pair's_order": {"agree": 1, "disagree": 0}, "mean_difference": -1.55, "mean_absolute_difference_as_percent_of_the_mean_size": 1.7, "mean_absolute_difference_in_changes_between_members_as_percent_of_their_mean_size": 2.5}}}, {"quantity": "the gap, in eV", "methods_and_checks": ["DFT in VASP at 0 K, in small ordered cells, from structures that the learned potential PET-MAD proposed. Each functional has its own relaxations, but for the hybrids and any G₀W₀, which are on the r²SCAN+rVV10 structures. Of the checks against measurements that bear on such cells, HSE06 passed 1 and missed none, as the members' records say. A doped cell is one arrangement in one shape of cell, either of which can decide the sign of a change."], "members": [{"member": "Ti", "note": "As the cell repeats, its added Hf atoms form endless rows of sites under 4 Å apart. Its own record lists a doubt.", "r²SCAN+rVV10": 2.62, "PBEsol": 2.29, "LDA": 2.16, "HSE06": 3.75, "dielectric-dependent hybrid": 3.86}, {"member": "Zr", "note": "As the cell repeats, its added Hf atoms form endless rows of sites under 4 Å apart.", "r²SCAN+rVV10": 4.37, "PBEsol": 3.83, "LDA": 3.86, "HSE06": 5.43, "dielectric-dependent hybrid": 5.88}], "agreement": {"margin": 0.02, "all methods": {"on_each_member's_sign": {"agree": 2, "disagree": 0}, "on_each_pair's_order": {"agree": 1, "disagree": 0}}, "PBEsol against r²SCAN+rVV10": {"on_each_member's_sign": {"agree": 2, "disagree": 0}, "on_each_pair's_order": {"agree": 1, "disagree": 0}, "mean_difference": -0.435, "mean_absolute_difference_as_percent_of_the_mean_size": 12.4, "mean_absolute_difference_in_changes_between_members_as_percent_of_their_mean_size": 12.0}, "LDA against r²SCAN+rVV10": {"on_each_member's_sign": {"agree": 2, "disagree": 0}, "on_each_pair's_order": {"agree": 1, "disagree": 0}, "mean_difference": -0.485, "mean_absolute_difference_as_percent_of_the_mean_size": 13.9, "mean_absolute_difference_in_changes_between_members_as_percent_of_their_mean_size": 2.9}, "HSE06 against r²SCAN+rVV10": {"on_each_member's_sign": {"agree": 2, "disagree": 0}, "on_each_pair's_order": {"agree": 1, "disagree": 0}, "mean_difference": 1.09, "mean_absolute_difference_as_percent_of_the_mean_size": 31.3, "mean_absolute_difference_in_changes_between_members_as_percent_of_their_mean_size": 4.0}, "dielectric-dependent hybrid against r²SCAN+rVV10": {"on_each_member's_sign": {"agree": 2, "disagree": 0}, "on_each_pair's_order": {"agree": 1, "disagree": 0}, "mean_difference": 1.37, "mean_absolute_difference_as_percent_of_the_mean_size": 39.3, "mean_absolute_difference_in_changes_between_members_as_percent_of_their_mean_size": 15.4}}}]}